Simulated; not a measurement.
{"formula": "Ba2P2O7", "space_group": "P1", "property": "orbital make-up of the electronic states", "method": {"name": "r²SCAN, with Löwdin's projections of the states", "program": "our DFT code", "known_error": "In our tests on 61 crystals, our DFT code and VASP agreed within 0.05 eV on a centre and 1 point on a share nine times in ten, but another choice of orbitals often changes a share by 10 to 60% of itself, and typically moves a centre by 0.1 eV, or by 0.3 for an early metal's d and 0.7 for a metal's p."}, "notes": ["Our DFT code projects the states on free atoms' orbitals, made orthogonal by Löwdin's method, and our own script averages over energy, so counts and shares are approximate.", "A shell's centre is the mean energy of the middle 80% of its filled states, over all its element's atoms, and its marks are the means around their 10% and 90% points. Its count includes its share of the bonds, so a formally empty shell has one too.", "What a shell has below the lowest energy that is counted, as in the 2s bands of N, O and F, is left out, so its count can be short.", "Energies are from the valence-band top, and states are counted down to −12 eV, or −17 for Ba 5p. A shell may have gaps between its marks, so its centre is a mean and needn't be a level. Weight in a distant band can pull a mark far out, and the centre too.", "The shares of the highest filled and the lowest empty state are means over any states that are degenerate with them. Those within 0.3 eV can differ, since a flatter band nearby can outweigh that state.", "The rest of the states lies in shells that aren't named, such as most elements' outer s, or in no orbital, as between the atoms. At the lowest empty state it is so large that the named shells are a poor description. Most metals' empty p shells aren't projected on, so their neighbours' counts and shares take in part of that weight.", "The empty d shell of Ba is projected on for the shares, and not for the counts.", "The d shell of Ba is wide enough to take in part of the neighbours' states, so its weight in the filled states can be too high.", "These states are calculated without spin–orbit coupling, which would split Ba 5p.", "The remaining notes are on the crystal's structure and ground state.", "The gap in r²SCAN is typically 20 to 30% too narrow, by our tests."], "values": {"filled_shells": {"Ba 5p": {"electrons_per_atom": 5.9, "centre_eV": -10.17, "lower_mark_eV": -10.6, "upper_mark_eV": -8.8}, "P 3p": {"electrons_per_atom": 1.1, "centre_eV": -4.82, "lower_mark_eV": -9.7, "upper_mark_eV": -2.2}, "O 2p": {"electrons_per_atom": 5.1, "centre_eV": -2.37, "lower_mark_eV": -6.1, "upper_mark_eV": -0.3}}, "shares_within_0.3_eV_of_the_valence_band_top_percent": {"O 2p": 96, "Ba 5d": 2, "the rest": 2}, "shares_within_0.3_eV_of_the_conduction_band_bottom_percent": {"Ba 5d": 79, "O 2p": 5, "P 3p": 3, "the rest": 13}, "shares_of_the_highest_filled_state_percent": {"O 2p": 98, "Ba 5d": 1, "the rest": 1}, "shares_of_the_lowest_empty_state_percent": {"Ba 5d": 2, "O 2p": 1, "P 3p": 1, "the rest": 95}}, "structure": {"cell": {"a": 4.7, "b": 5.655, "c": 6.744, "alpha": 107.01, "beta": 101.47, "gamma": 88.69}, "sites": [["Ba", "1a", 0, 0, 0], ["Ba", "1a", 0.3112, 0.5883, 0.4224], ["P", "1a", 0.5888, 0.4824, 0.9283], ["P", "1a", 0.7268, 0.1093, 0.4977], ["O", "1a", 0.4238, 0.0293, 0.3662], ["O", "1a", 0.4167, 0.3156, 0.0035], ["O", "1a", 0.4263, 0.6891, 0.8565], ["O", "1a", 0.6922, 0.3106, 0.719], ["O", "1a", 0.8785, 0.8964, 0.5662], ["O", "1a", 0.8897, 0.2551, 0.3979], ["O", "1a", 0.8712, 0.5797, 0.0849]], "relaxed_in": "r²SCAN", "starting_structure": "a calculated one from the Open Quantum Materials Database"}, "ground_state": {"method": "r²SCAN", "program": "our DFT code", "energy_above_hull_meV_per_atom": 66, "magnetic_order": "none"}, "notes_on_the_results": {"notes": ["The highest energy at which Ba 5p holds most of the states is −9.90 eV, with no empty range between that and the next filled states.", "The remaining notes are on the crystal's structure and ground state.", "The crystal lies 66 meV per atom above another structure of this formula, a measured one (COD 2228584) in space group Pnma."]}, "run_times": {"this_property": ["Our DFT code, r²SCAN single point with density of states, 2 runs (11 atoms, 120 k-points, 1,080-point k-mesh for the density of states): 36 to 69 s each on 16 vCPUs.", "Of these, the runs added for the analysis of the shells (methods run: r²SCAN) used 9.6 vCPU-minutes.", "Of these, the runs added for the analysis of the band edges (methods run: r²SCAN) used 18 vCPU-minutes.", "A calculation may also rest on runs that weren't added for it."]}}